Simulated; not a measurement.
{"formula": "Cd2SnGeP4", "space_group": "I-4", "property": "point defect", "of": {"defect": "Sb on Sn's site"}, "method": {"name": "HSE06 supercell at one k-point, with the atoms held where r²SCAN left them after a search in PBEsol, and corrected for its size", "program": "VASP 6.6.1, with our DFT code for the band gap and the permittivities, and pydefect 0.10.1 for the correction", "known_error": "Twenty donors' levels were 0.13 eV from measured ones on average, but the eight deeper than 0.1 eV were 0.3 off and the worst 1.2."}, "notes": ["Charges from +1 to −1 were calculated, in a supercell of 48 atoms whose images lie 10.8 Å apart. There, at one mean-value k-point, away from Γ, VASP relaxed ten defect structures with PBEsol, and then, with r²SCAN, the best at each charge that the defect held. A relaxation stops, often at its first step in the second functional, once it is predicted to gain under 4 meV more in the first or 8 meV in the second, and that gain is counted. One that runs out of steps may have up to 50 meV left. The size correction (after Kumagai and Oba) uses a static permittivity of 13.4.", "VASP then ran HSE06 on three of the defect's structures and on the perfect cell, with the atoms held. Those are the states that were stable in r²SCAN or might become so, and the hybrid hasn't tested any other charge. The valence-band top is the perfect cell's highest level, moved by r²SCAN's step from its k-point to the true top, and the gap of 1.4 eV is HSE06's by our DFT code. These values leave out spin–orbit coupling, which hardly changes the ground state's gap.", "Only the nearest neighbours are listed, so longer bonds may be left out."], "caution": "Some of these results are doubtful; see the notes after them.", "structure": {"cell": {"a": 5.845, "c": 11.227}, "sites": [["Cd", "2a", 0, 0, 0], ["Cd", "2c", 0, 0.5, 0.25], ["Sn", "2b", 0, 0, 0.5], ["Ge", "2d", 0, 0.5, 0.75], ["P", "8g", 0.2293, 0.2649, 0.6309]], "relaxed_in": "r²SCAN", "starting_structure": "a calculated one from the Open Quantum Materials Database"}, "values": {"host_band_gap_eV": 1.4, "stable_charges": [1, 0], "further_charges_may_be_stable": true, "transition_levels": [{"charges": "+1/0", "above_valence_band_eV": null, "below_conduction_band_eV": null}]}, "ground_state": {"method": "r²SCAN", "program": "our DFT code", "energy_above_hull_meV_per_atom": 4, "magnetic_order": "none"}, "notes_on_the_results": {"notes": ["As the Fermi level rises through the gap, the defect's charge goes from +1 to 0. (+1/0) isn't settled: at a charge of 0, the search for a trapped electron found only one that has at most a quarter of its orbital on any one atom, and whose depth this method can't give. It isn't known whether the defect can turn negative.", "Counting from the valence-band top, the study from r²SCAN's energies, in the same gap, has (+1/0) at 1.26 eV.", "At a charge of +1, it has 4 P at 2.52 Å, where Sn had 4 P at 2.52 Å.", "These further numbers aren't settled. By HSE06's own states, at +1, 0 and −1, (+1/0) lies 0.01 eV inside the conduction band.", "The remaining notes are on the crystal's structure and ground state.", "At its size, the gap in r²SCAN is typically 20 to 40% too narrow, by our tests, and can be under half the real one."]}, "run_times": {"this_property": ["Our DFT code, r²SCAN single point (8 atoms, 4×4×4 k-mesh): 6 s on 4 vCPUs (Intel Xeon 6975P-C).", "Our DFT code, HSE06 single point with band energies (8 atoms, 75 k-points, bands at 3 k-points): 63 s on 16 vCPUs (AMD EPYC).", "Our DFT code, r²SCAN single point with band energies (8 atoms, 5×5×5 k-mesh, bands at 4 k-points): 11 s on 4 vCPUs (AMD EPYC).", "Our DFT code, r²SCAN DFPT Γ-point phonons, permittivity and Born charges with their ground state (8 atoms, 128 k-points, further k-points of its own for the field's response): 97 s on 16 vCPUs (AMD EPYC).", "pydefect, finite-size charge corrections, 14 runs: 2 to 3 s each on 4 vCPUs, summing to 29 s.", "Its runs, timed or not, include those on the perfect crystal, and the semilocal search for the defect's structures."]}}